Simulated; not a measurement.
{"formula": "Bi2FeSnO6", "space_group": "P2_1/c", "property": "relaxed structure and formation energy", "method": {"name": "r²SCAN+U (U = 2.5 eV on Fe)", "program": "dft", "known_error": "On oxides and halides with a U in our tests, it missed measured formation enthalpies by 0.03 eV per atom and volumes by 1% on average. Its competing phases and elements may have used any of our builds. Put on one zero, their energies agreed within 0.13 meV per atom in nine of ten, but about one magnetic run in fifty ended in another state."}, "notes": ["A learned potential took the relaxation's first steps, and DFT finished it. No distortion of lower symmetry was looked for, except any that an order of spins or orbitals brings, so the crystal may be unstable against one.", "The values with spin–orbit coupling rest on a further run, with no atom moved and the spins started along c. All the others leave it out. In our tests on four compounds of Pb, formation energies lay 0.12 eV per atom below measured enthalpies on average without the coupling, and 0.03 below with it.", "The hull is built from a list of measured and predicted phases of these elements, in the same method. Most of those were relaxed by a learned potential and then loosely by DFT, which in a few left the potential's cell as it was.", "The energies of the metals with a U, and of O₂, F₂ and Cl₂, each have a shift that is fitted to measured formation enthalpies.", "A label such as O1 counts that element's sites, in the structure's order.", "Our list of phases has no other structure of this formula, so none was compared.", "In our tests on oxides, the gap in r²SCAN with a U missed measured ones by 0.5 eV on average, and was about as often too wide as too narrow.", "With spin–orbit coupling a gap in r²SCAN+U is usually too narrow, so it needn't be nearer the real one than the gap without.", "r²SCAN+U can choose the wrong magnetic order, or give one to a crystal that really has none."], "caution": "Some of these results are doubtful; see the notes after them.", "values": {"formation_energy_eV_per_atom": -1.542, "energy_above_hull_meV_per_atom": 63, "band_gap_eV": 2.56, "gap_is_direct": false, "least_direct_gap_eV": 2.67, "density_g_per_cm3": 8.77, "volume_Å3_per_atom": 13.04, "magnetic_order": "antiferromagnetic", "kind_of_order_is_decided_in_this_method": true, "net_moment_μB_per_formula_unit": 0.0, "formation_energy_with_spin_orbit_eV_per_atom": -1.444, "band_gap_with_spin_orbit_eV": 2.1, "dimensions_of_bonding": 3, "is_polar": false, "nearest_neighbours_Å": {"Fe–O": 2.07, "Sn–O": 2.07, "Bi–O": 2.23}, "neighbours": {"Bi": "8 O (3 at 2.23 to 2.29 and 5 at 2.60 to 2.86 Å) [1 more O at 3.41 Å]", "Fe": "6 O (2 at 2.07 and 4 at 2.24 Å) [FeO₆ octahedron, angles 84 to 96°]", "Sn": "6 O (2 at 2.07, 2 at 2.08 and 2 at 2.09 Å) [SnO₆ octahedron]", "O1": "1 Sn at 2.08 Å, 1 Fe at 2.24 Å and 3 Bi (1 at 2.28, 1 at 2.65 and 1 at 2.86 Å)", "O2": "1 Sn at 2.07 Å, 1 Fe at 2.24 Å and 3 Bi (1 at 2.29, 1 at 2.76 and 1 at 2.82 Å)", "O3": "1 Fe at 2.07 Å, 1 Sn at 2.09 Å and 2 Bi at 2.23 and 2.60 Å"}, "shortest_distances_of_other_pairs_Å": {"Bi–Fe": 3.32, "Bi–Sn": 3.36, "Fe–Sn": 3.91, "Bi–Bi": 3.95}, "lowest_mixture_of_other_formulas": [{"formula": "Bi2Sn2O7", "space_group": "Cc", "share_of_atoms": 0.55, "formation_energy_eV_per_atom": -1.728, "structure_is_from": "OQMD"}, {"formula": "Fe2O3", "space_group": "R-3c", "share_of_atoms": 0.25, "formation_energy_eV_per_atom": -1.703, "structure_is_from": "the Materials Project"}, {"formula": "Bi2O3", "space_group": "P2_1/c", "share_of_atoms": 0.167, "formation_energy_eV_per_atom": -1.373, "structure_is_from": "the Materials Project"}, {"formula": "Bi", "share_of_atoms": 0.033}], "energy_above_that_mixture_meV_per_atom": 63}, "structure": {"cell": {"a": 5.539, "b": 6.016, "c": 9.507, "beta": 124.6}, "sites": [["Bi", "4e", 0.2384, 0.0469, 0.7502], ["Fe", "2a", 0, 0, 0], ["Sn", "2d", 0.5, 0, 0.5], ["O", "4e", 0.1348, 0.1723, 0.453], ["O", "4e", 0.279, 0.7004, 0.4451], ["O", "4e", 0.3681, 0.0389, 0.2476]], "relaxed_in": "r²SCAN+U (U = 2.5 eV on Fe)", "before_relaxation": {"source": "a calculated one from the Alexandria database", "space_group": "P2_1/c", "cell": {"a": 5.602, "b": 6.047, "c": 9.631, "beta": 124.6}, "sites": [["Bi", "4e", 0.238, 0.0512, 0.7498], ["Fe", "2a", 0, 0, 0], ["Sn", "2d", 0.5, 0, 0.5], ["O", "4e", 0.1349, 0.1751, 0.4518], ["O", "4e", 0.2751, 0.6986, 0.4445], ["O", "4e", 0.369, 0.0425, 0.2484]]}}, "notes_on_the_results": {"notes": ["Through its 8 O, Bi shares faces with 1 Fe and 1 Sn, edges with 4 Bi, 2 Fe and 2 Sn, and corners with 6 Bi, 1 Fe and 1 Sn. Through its 6 O, Fe shares faces with 2 Bi, edges with 4 Bi, and corners with 2 Bi and 6 Sn. Through its 6 O, Sn shares faces with 2 Bi, edges with 4 Bi, and corners with 2 Bi and 6 Fe.", "The formation energy is relative to rhombohedral Bi, Fe's fitted energy, grey Sn and O₂'s fitted energy.", "Occupations of the d shells' natural orbitals, out of 1 for each spin, with U = 2.5 eV on Fe: Fe, majority 1.00 × 2, 0.99 × 3 and minority 0.97, 0.12, 0.08, 0.04, 0.03.", "The electrons with a U may settle in several states, and this is the lowest that a search found in this cell.", "The band gap is indirect, from the zone-boundary point k = (0, 0.5, 0) to a point near k = (0.28, 0.01, 0.02). The least direct gap lies at a point near k = (0.24, 0.01, 0.03). Here k is in the reciprocal axes of the conventional cell."]}, "run_times": {"relaxation_and_ground_state": ["The learned potential PET-OMat, first guess at the structure, which DFT may not use (20 atoms): 11 s on 4 vCPUs (Intel Xeon).", "r²SCAN+U single point, 9 runs (20 atoms): from 12 s (36 k-points, light settings) to 32 s (36 k-points, spin-polarised, light settings) on 4 vCPUs (AMD EPYC), summing to 3.8 min.", "r²SCAN+U single point, 9 runs (spin-polarised): from 11 s (20 atoms, 36 k-points, light settings) to 45 s (20 atoms, 144 k-points) on 16 vCPUs (AMD EPYC), summing to 3.0 min.", "r²SCAN+U search for the lowest filling of the orbitals, 2 runs (20 atoms, 12 k-points, spin-polarised, light settings): 27 to 68 s each on 4 vCPUs (AMD EPYC).", "r²SCAN+U relaxation (20 atoms, 36 k-points, spin-polarised, 7 steps): 27 s on 16 vCPUs (AMD EPYC).", "r²SCAN+U single point with band energies, 4 runs (20 atoms, spin-polarised): from 13 s (24 k-points, bands at 19 k-points) to 64 s (144 k-points, bands at 148 k-points) on 16 vCPUs (AMD EPYC), summing to 2.7 min.", "r²SCAN+U+SOC single point with band energies, 2 runs (20 atoms, 24 k-points): 2.1 min (bands at 19 k-points) and 14 min (with a search for the band edges over many further k-points) on 16 vCPUs (AMD EPYC).", "Together these used 6.4 vCPU-hours."]}}